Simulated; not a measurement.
{"formula": "Mn2Cr(PO4)3", "space_group": "C2/c", "property": "Bader charges", "method": {"name": "r²SCAN+U (U = 1.7 eV on Mn and 1 eV on Cr), with Bader's analysis of the density", "program": "our DFT code", "known_error": "In our tests on over 100 crystals, our DFT code's and VASP's mean charges of an element differed by 0.01 e in the median, and by about 0.3 e at most, in perchlorates, where our DFT code's match a calculation with all the electrons."}, "notes": ["Sites are numbered by element in the order of the structure's list, and are given only where an element's atoms differ by 0.05 e or more.", "A Bader charge is not an oxidation state: in a salt it's usually smaller, and in an alloy it also counts how the atoms share the space.", "Our own script averages the atoms' charges, and gives any maximum of the density on a bond between two like atoms of a non-metal or metalloid to those atoms.", "The remaining notes are on the crystal's structure and ground state.", "In our tests on oxides, the gap in r²SCAN with a U missed measured ones by 0.5 eV on average, and was about as often too wide as too narrow.", "r²SCAN+U can choose the wrong magnetic order, or give one to a crystal that really has none.", "With a U, an order of the d orbitals can distort a crystal far more than it really does."], "caution": "The crystal's structure or ground state is in some doubt; see the notes after the results.", "structure": {"cell": {"a": 14.068, "b": 8.47, "c": 8.464, "beta": 123.42}, "sites": [["Mn", "8f", 0.1041, 0.2457, 0.1411], ["Cr", "4c", 0.25, 0.25, 0], ["P", "4e", 0, 0.539, 0.25], ["P", "8f", 0.1507, 0.1011, 0.5546], ["O", "8f", 0.0373, 0.144, 0.5229], ["O", "8f", 0.0482, 0.4364, 0.1635], ["O", "8f", 0.0989, 0.3524, 0.8939], ["O", "8f", 0.1658, 0.1522, 0.4012], ["O", "8f", 0.1718, 0.0837, 0.0685], ["O", "8f", 0.2389, 0.1669, 0.7584]], "relaxed_in": "r²SCAN+U (U = 1.7 eV on Mn and 1 eV on Cr)", "starting_structure": "a calculated one from the Alexandria database"}, "values": {"mean_charges_e": {"Mn": 1.96, "Cr": 2.0, "P": 3.9, "O": -1.47}, "charges_of_unlike_sites_e": {"O1": -1.47, "O2": -1.46, "O3": -1.48, "O4": -1.52, "O5": -1.42, "O6": -1.44}, "mean_basin_volumes_Å3": {"Mn": 7.8, "Cr": 8.8, "P": 2.8, "O": 14.6}}, "ground_state": {"method": "r²SCAN+U", "program": "our DFT code", "energy_above_hull_meV_per_atom": 87, "magnetic_order": "ferrimagnetic", "kind_of_order_is_decided_in_this_method": false}, "notes_on_the_results": {"notes": ["The remaining notes are on the crystal's structure and ground state.", "The crystal's relaxation began in space group R-3c with 36 atoms in the primitive cell, and didn't keep that symmetry.", "The magnetic order is undecided, since the lowest states are too close to rank with confidence.", "The gap depends on the order: in r²SCAN+U and on the same k-points, another state, with opposed spins and no net moment, has a gap that is 0.39 eV wider."]}, "run_times": {"this_property": ["Our DFT code, r²SCAN+U single point with Bader charges (36 atoms, 120 k-points, spin-polarised): 4.3 min on 16 vCPUs (AMD EPYC)."]}}